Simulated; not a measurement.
{"formula": "Sr2CaAl2Sb4", "space_group": "C2/m", "property": "electric field gradients and quadrupole couplings", "method": {"name": "r²SCAN+rVV10", "program": "dft", "known_error": "In our tests on 74 crystals, 83 quadrupole couplings of various elements lay typically 10% from the measured ones, and within 25% four times in five, though small ones can be far off."}, "notes": ["The gradients are for atoms at rest. Vzz is the tensor's principal value of largest size. A coupling is the size of eQVzz/h, for the isotope's tabulated quadrupole moment Q (Stone, IAEA, INDC(NDS)-0833, 2021). A site's number counts its element's sites in the structure's order.", "Spin–orbit coupling is left out, which can move the gradients at and beside Sb. In our tests it moved some heavy elements' by next to nothing, and Bi's in Bi₂Se₃ by over half."], "caution": "Some of these results are doubtful; see the notes after them.", "values": {"sites": {"Sr": {"Vzz_1e21_V_per_m2": 1.05, "asymmetry": 0.25, "isotope": "87Sr", "quadrupole_coupling_size_MHz": 7.73, "highest_NQR_line_MHz": 1.28}, "Ca": {"Vzz_1e21_V_per_m2": 2.59, "asymmetry": 0.11, "isotope": "43Ca", "quadrupole_coupling_size_MHz": 2.56, "highest_NQR_line_MHz": 0.547}, "Al": {"Vzz_1e21_V_per_m2": -1.43, "asymmetry": 0.26, "isotope": "27Al", "quadrupole_coupling_size_MHz": 5.08, "highest_NQR_line_MHz": 1.51}, "Sb1": {"Vzz_1e21_V_per_m2": -10.2, "asymmetry": 0.5, "Vzz_axis": "at 69° to its shortest bond (to Al)", "isotope": "121Sb", "quadrupole_coupling_size_MHz": 134, "highest_NQR_line_MHz": 38.6}, "Sb2": {"Vzz_1e21_V_per_m2": 21.8, "asymmetry": 0.15, "Vzz_axis": "towards a neighbouring Al", "isotope": "121Sb", "quadrupole_coupling_size_MHz": 286, "highest_NQR_line_MHz": 85.5}}}, "structure": {"cell": {"a": 16.458, "b": 4.36, "c": 8.012, "beta": 109.15}, "sites": [["Sr", "4i", 0.1232, 0, 0.5466], ["Ca", "2a", 0, 0, 0], ["Al", "4i", 0.3296, 0, 0.017], ["Sb", "4i", 0.2128, 0, 0.2039], ["Sb", "4i", 0.4792, 0, 0.266]], "relaxed_in": "r²SCAN+rVV10", "starting_structure": "a calculated one from the Alexandria database"}, "ground_state": {"method": "r²SCAN+rVV10", "program": "dft", "energy_above_hull_meV_per_atom": 36, "magnetic_order": "none"}, "notes_on_the_results": {"notes": ["By Löwdin's projections, Sb1's p orbital along the axis of Vzz holds 1.35 electrons, and the two across it 1.23 each on average; Sb2's p orbital along the axis of Vzz holds 1.13 electrons, and the two across it 1.40 each on average. These counts move charge from anions to cations, so they compare only between sites with like neighbours, and to about 0.03 electron. In our tests such counts followed large changes of a gradient, but not always those of about 10%.", "At Sr, Ca and Al, a coarser mesh of k-points may change the gradient by up to a quarter, or by 0.04 × 10²¹ V/m² where it is small.", "The remaining notes are on the crystal's structure and ground state.", "The ground state's bands, in r²SCAN+rVV10, touch or overlap only slightly, and that functional can close a real gap."]}, "run_times": {"this_property": ["r²SCAN+rVV10 single point with electric field gradients, 2 runs (9 atoms): 22 s (768 k-points) and 30 s (1,470 k-points) on 16 vCPUs (AMD EPYC).", "r²SCAN+rVV10 single point (9 atoms, 384 k-points): 17 s on 16 vCPUs (AMD EPYC).", "Together these used 18 vCPU-minutes."]}}